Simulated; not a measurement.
{"formula": "SrBi3", "space_group": "Pm-3m", "property": "optical response and colour of a metal", "method": {"name": "r²SCAN+rVV10", "program": "dft", "known_error": "In our tests on 21 metals, its reflectance near 633 nm missed the measured one by 4 percentage points in the median, but by 19 to 28 in copper, TiN and AuAl₂, and in an earlier test by 38 in VN."}, "notes": ["The spectrum is that of independent particles, without local fields or spin–orbit coupling. The free electrons' damping isn't calculated, but taken as 0.1 eV. The transitions between bands are smeared by 0.1 eV, and their lifetimes, which would smooth peaks and dips, are left out.", "A reflectance is a flat surface's at normal incidence, and the colour is that of its mirror reflection in daylight. They and ε are means over polarisations. The film is free-standing and has that mean ε, and the sunlight is AM1.5G. The sphere is far smaller than the wavelength, and a value for a range is a mean over photon energy.", "The lowest plasmon is taken as the first energy at which ε₁ rises through zero with an ε₂ under 2, or under 5 if that zero is sharp. The strongest peak of energy loss can lie far higher. Over 8 eV ε₁ often grazes zero, so the plasmon can be many eV wide, and another zero could have counted. Its energy hasn't been tested against measurement."], "values": {"unscreened_plasma_energy_of_free_electrons_eV": 6.68, "lowest_plasmon_eV": 12.62, "interband_onset_eV": null, "reflectance_percent": {"450 nm": 72, "550 nm": 74, "633 nm": 78, "650 nm": 78}, "permittivity_at_633_nm": {"ε1": -22, "ε2": 18}, "interband_ε2": {"0.5 eV": 70, "0.75 eV": 57, "1 eV": 44, "1.25 eV": 36, "1.5 eV": 33, "2 eV": 16, "3 eV": 6.2, "5 eV": 4.2}, "plasmonic_quality_−ε1/ε2_at_633_nm": 1.2, "colour_CIELAB": {"L*": 89, "a*": 2, "b*": 2, "C*": 2}, "sunlight_absorbed_by_an_opaque_piece_percent": 23, "daylight_through_a_10_nm_film_percent": 23, "absorption_of_a_small_sphere_in_water_um2_per_um3": {"400 to 700 nm": 14, "700 to 1350 nm": 2.8}, "mean_interband_ε2_from_800_to_2500_nm": 46}, "structure": {"cell": {"a": 5.019}, "sites": [["Sr", "1a", 0, 0, 0], ["Bi", "3c", 0, 0.5, 0.5]], "relaxed_in": "r²SCAN+rVV10", "starting_structure": "a calculated one from the Materials Project"}, "ground_state": {"method": "r²SCAN+rVV10", "program": "dft", "energy_above_hull_meV_per_atom": 35, "magnetic_order": "none"}, "notes_on_the_results": {"notes": ["With the transitions between bands, the lowest plasmon lies at 12.62 eV, where the mean ε₁ rises through zero and ε₂, with the free electrons' part, is 0.70.", "Up to 8 eV, the mean ε₂ of the transitions between bands has a local peak of 6.3 at 6.0 eV. It is already over 1 at 0.3 eV, the lowest energy that is looked at, so no onset is given. A clear window, in which it stays under 1 just above the plasmon, is looked for only where the plasmon lies under 5 eV.", "Between 0.5 and 5 eV, a small sphere of it in water absorbs with its most prominent peak at 4.84 eV, where its cross-section for each volume is 113 μm² per μm³ and ε is −2.3 + 4.2i. The sphere's plasmon needs ε₁ near −3.5 and a small ε₂."]}, "run_times": {"this_property": ["r²SCAN+rVV10 single point with independent-particle optics (4 atoms, 500 k-points, 40 empty bands): 82 s on 4 vCPUs (AMD EPYC)."]}}